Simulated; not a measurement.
{"formula": "CaCuIn3", "space_group": "Pnma", "property": "electric field gradients and quadrupole couplings", "method": {"name": "r²SCAN", "program": "dft", "known_error": "In our tests on 74 crystals, 83 quadrupole couplings of various elements lay typically 10% from the measured ones, and within 25% four times in five, though small ones can be far off."}, "notes": ["The gradients are for atoms at rest. Vzz is the tensor's principal value of largest size. A coupling is the size of eQVzz/h, for the isotope's tabulated quadrupole moment Q (Stone, IAEA, INDC(NDS)-0833, 2021). A site's number counts its element's sites in the structure's order.", "Spin–orbit coupling is left out, which can move the gradients at and beside In. In our tests it moved some heavy elements' by next to nothing, and Bi's in Bi₂Se₃ by over half."], "caution": "Some of these results are doubtful; see the notes after them.", "values": {"sites": {"Ca": {"Vzz_1e21_V_per_m2": 0.91, "asymmetry": 0.85, "isotope": "43Ca", "quadrupole_coupling_size_MHz": 0.898, "highest_NQR_line_MHz": 0.177}, "Cu": {"Vzz_1e21_V_per_m2": -0.76, "asymmetry": 0.29, "Vzz_axis": "towards a neighbouring In", "isotope": "63Cu", "quadrupole_coupling_size_MHz": 4.06, "highest_NQR_line_MHz": 2.06}, "In1": {"Vzz_1e21_V_per_m2": -8.14, "asymmetry": 0.71, "isotope": "115In", "quadrupole_coupling_size_MHz": 152, "highest_NQR_line_MHz": 24.3}, "In2": {"Vzz_1e21_V_per_m2": -5.46, "asymmetry": 0.6, "isotope": "115In", "quadrupole_coupling_size_MHz": 102, "highest_NQR_line_MHz": 16.5}, "In3": {"Vzz_1e21_V_per_m2": -13.2, "asymmetry": 0.49, "isotope": "115In", "quadrupole_coupling_size_MHz": 247, "highest_NQR_line_MHz": 40.4}}}, "structure": {"cell": {"a": 8.931, "b": 4.398, "c": 11.705}, "sites": [["Ca", "4c", 0.1877, 0.25, 0.0019], ["Cu", "4c", 0.1112, 0.25, 0.6386], ["In", "4c", 0.0629, 0.25, 0.4132], ["In", "4c", 0.3617, 0.25, 0.2896], ["In", "4c", 0.3927, 0.25, 0.7049]], "relaxed_in": "r²SCAN", "starting_structure": "a calculated one from the Alexandria database"}, "ground_state": {"method": "r²SCAN", "program": "dft", "energy_above_hull_meV_per_atom": 43, "magnetic_order": "none"}, "notes_on_the_results": {"notes": ["At Cu, a coarser mesh of k-points changes the gradient by 9%.", "By Löwdin's projections, Cu's d orbitals hold 9.74 electrons, and dxy + dx²−y² − (dxz + dyz)/2 − dz² is 0.00, with z along the axis of Vzz. These counts move charge from anions to cations, so they compare only between sites with like neighbours, and to about 0.03 electron. A positive imbalance makes Vzz more positive, but uneven p orbitals, which aren't counted, often outweigh it.", "At Ca, In1, In2 and In3, a coarser mesh of k-points may change the gradient by up to a quarter, or by 0.04 × 10²¹ V/m² where it is small.", "Where the asymmetry is near 1, Vzz's sign and axis say little."]}, "run_times": {"this_property": ["r²SCAN single point with electric field gradients, 2 runs (20 atoms): 26 s (400 k-points) and 42 s (192 k-points) on 16 vCPUs.", "r²SCAN single point (20 atoms, 192 k-points): 24 s on 16 vCPUs (AMD EPYC).", "Together these used 25 vCPU-minutes."]}}